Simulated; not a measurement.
{"formula": "Ba3Fe3NbSi2O14", "space_group": "P321", "property": "vacancy", "of": {"defect": "O vacancy", "site": ["O", "6g", 0.1006, 0.2158, 0.224], "charge": 0}, "method": {"name": "r²SCAN+U (U = 2.5 eV on Fe) supercell, relaxed in a fixed cell", "program": "dft", "known_error": ""}, "notes": ["It is in a ferrimagnetic supercell of 69 atoms that repeats every 10.1 Å.", "With a U, the energy of elemental O has a shift that is fitted to measured formation enthalpies.", "In the compound the chemical potential of O is at most its element's, and wherever it is lower, the vacancy costs less by as much.", "Only the neutral defect was calculated, though in a crystal with a gap a charged one may cost less.", "An element's sites are numbered in the order in which the structure lists them.", "The remaining notes are on the crystal's structure and ground state.", "In our tests on oxides, the gap in r²SCAN with a U missed measured ones by 0.5 eV on average, and was about as often too wide as too narrow.", "r²SCAN+U can choose the wrong magnetic order, or give one to a crystal that really has none."], "caution": "The crystal's structure or ground state is in some doubt; see the notes after the results.", "values": {"formation_energy_with_its_atom_put_in_its_element_eV": 3.88, "element_as": "O₂'s fitted energy", "change_of_net_moment_muB": 0.0}, "structure": {"cell": {"a": 8.577, "c": 5.249}, "sites": [["Ba", "3e", 0.4317, 0, 0], ["Fe", "3f", 0.7478, 0, 0.5], ["Nb", "1a", 0, 0, 0], ["Si", "2d", "1/3", "2/3", 0.5234], ["O", "2d", "1/3", "2/3", 0.2191], ["O", "6g", 0.1006, 0.2158, 0.224], ["O", "6g", 0.1769, 0.7016, 0.6476]], "relaxed_in": "r²SCAN+U (U = 2.5 eV on Fe)", "starting_structure": "a calculated one from the Materials Project"}, "ground_state": {"method": "r²SCAN+U", "program": "dft", "energy_above_hull_meV_per_atom": 3, "magnetic_order": "ferrimagnetic", "kind_of_order_is_decided_in_this_method": false}, "notes_on_the_results": {"notes": ["Of the sites that DFT relaxed, the cheapest is O2.", "Relaxing moves the nearest atoms: 1 Fe by 0.34 Å outwards; 1 Nb by 0.37 Å outwards. The distances that shorten by 0.4 Å or more, to under 3.6 Å, are 1 Fe–O from 3.01 to 2.31 Å and 1 O–O from 3.34 to 2.91 Å.", "The crystal's gap in r²SCAN+U is 2.92 eV, and the vacancy leaves 1.0 electrons in it, about 0.8 eV above the valence band, and 1.0 electrons in it, about 1.7 eV above the valence band. Further filled levels lie up to about 0.3 eV above the valence band.", "Taken as a simple anion's, the vacancy frees two electrons. A U can hold them on single atoms, so relaxations were started with them on chosen atoms, and with none chosen. In the lowest, they go mainly to 1 Fe at 1.9 Å and 1 Fe at 5.3 Å from the empty site. The moment within those atoms' spheres is 3.3 μB, against 3.8 in the crystal. Of the three starts, one ended in that state. The start on 1 Fe at 1.9 Å and 1 Fe at 3.0 Å ended with them on 1 Fe at 1.9 Å and 1 Fe at 3.0 Å, 0.12 eV higher. The start on 1 Fe at 3.0 Å and 1 Fe at 4.0 Å ended with them on 1 Fe at 1.9 Å and 1 Fe at 3.0 Å, 0.12 eV higher. Other placements may be lower.", "A learned potential (PET-OMat) gave DFT its first guesses, and found no other low minimum by pushing the atoms around this vacancy. Also relaxed: another O2, at the same energy (its largest move is O's 0.47 Å, its shortest new contact is Fe–O at 2.34 Å and its highest filled level lies about 1.8 eV above the valence band); a third O2 from a pushed guess, 0.02 eV higher (its largest move is O's 2.07 Å, its shortest new contact is Fe–O at 2.09 Å and its highest filled level lies about 1.6 eV above the valence band); a third O2 from its first guess, 0.04 eV higher (its largest move is O's 0.62 Å, its shortest new contact is Fe–O at 2.23 Å and its highest filled level lies about 1.8 eV above the valence band). Further sites were relaxed only with that potential, which puts O3, another O3, a third O3 and O1 higher, though it can misrank them.", "The remaining notes are on the crystal's structure and ground state.", "The magnetic order is undecided, since most of the net moment is that of Fe spins, alone or in chains or layers, on which the other spins' couplings largely cancel, and no order was obtained that differs only in that these alternate.", "A non-collinear magnetic order, of which none was calculated, is likely to be lower."]}, "run_times": {"this_property": ["The learned potential PET-OMat, relaxations of a supercell with a vacancy (68 atoms, 7 defect positions): 67 s on 16 vCPUs (Intel Xeon).", "r²SCAN+U relaxation in a fixed cell, 16 runs (2×2×2 k-mesh, spin-polarised): from 2.0 min (69 atoms, 6 steps) to 12 min (68 atoms, 11 steps) on 16 vCPUs, summing to 69 min.", "r²SCAN+U single point, 2 runs (23 atoms, spin-polarised): 43 s (24 k-points) and 4.0 min (81 k-points) on 4 vCPUs (Intel Xeon).", "r²SCAN+U single point, 4 runs (68 atoms, 3×3×3 k-mesh, spin-polarised): 81 s to 2.1 min each on 16 vCPUs, summing to 7.4 min.", "Together these used 21 vCPU-hours.", "Its runs, timed or not, include those on the perfect crystal, but not any shared ones behind its element's energy."]}}